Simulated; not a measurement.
{"formula": "C12H12CdCl2N2O2", "space_group": "P-1", "property": "relaxed structure and formation energy", "method": {"name": "r²SCAN+rVV10", "program": "dft", "known_error": "On molecular and organic crystals with hydrogen in our tests, none with a Hubbard U, it put 14 formation energies 0.1 eV per atom below their measured enthalpies, and made volumes 5% too small, on average. Its competing phases and elements may have used one too. Put on one zero, their energies agreed within 0.13 meV per atom in nine of ten, but about one magnetic run in fifty ended in another state."}, "notes": ["The hull is built from a list of measured and predicted phases of these elements, in the same method. Most of those were relaxed by a learned potential and then loosely by DFT, which in a few left the potential's cell as it was.", "The formation energy leaves out zero-point energy, which matters with so much hydrogen.", "An organic compound can lie far above the hull and still keep, since its bonds change only over high barriers.", "The groups are judged by their atoms' distances, and leave out bonds to metals.", "A label such as H1 counts that element's sites, in the structure's order.", "The formation energy is relative to N₂ molecules, H₂ molecules, hcp Cd, graphite, O₂ molecules and Cl₂ molecules.", "Our list of phases has no other structure of this formula, so none was compared.", "The gap in r²SCAN+rVV10 is typically 20 to 30% too narrow, by our tests."], "values": {"formation_energy_eV_per_atom": -0.274, "energy_above_hull_meV_per_atom": 215, "cohesive_energy_eV_per_atom": 4.78, "band_gap_eV": 2.88, "gap_is_direct": false, "least_direct_gap_eV": 3.09, "density_g_per_cm3": 2.24, "volume_Å3_per_atom": 9.57, "magnetic_order": "none", "covalent_groups_of_non_metals_per_formula_unit": {"C12H12N2O2": 1}, "dimensions_of_bonding": 2, "is_polar": false, "nearest_neighbours_Å": {"H–C": 1.08, "N–C": 1.29, "C–O": 1.35, "C–C": 1.38, "N–Cd": 2.45, "Cd–Cl": 2.6}, "neighbours": {"N": "2 C at 1.29 and 1.47 Å (107° apart) and 1 Cd at 2.45 Å", "H1, H2, H3, H4, H5 and H6": "1 C at 1.08 to 1.09 Å", "Cd": "2 N at 2.45 Å and 4 Cl (2 at 2.60 and 2 at 2.65 Å) [CdN₂Cl₄ octahedron, angles 86 to 94°]", "C1": "2 H at 1.09 Å (109° apart), 1 O at 1.45 Å and 1 C at 1.53 Å (O–C–C 104°)", "C2": "2 H at 1.09 Å (107° apart), 1 N at 1.47 Å and 1 C at 1.53 Å (N–C–C 105°)", "C3": "1 N at 1.29 Å, 1 O at 1.35 Å and 1 C at 1.46 Å", "C4 and C6": "1 H at 1.08 Å and 2 C at 1.38 to 1.40 Å (C–C–C 120 to 121°)", "C5": "3 C (1 at 1.39, 1 at 1.40 and 1 at 1.46 Å)", "O": "2 C at 1.35 and 1.45 Å (107° apart)", "Cl": "2 Cd at 2.60 and 2.65 Å (94° apart)"}, "shortest_distances_of_other_pairs_Å": {"Cd–Cd": 3.85}, "lowest_mixture_of_other_formulas": [{"formula": "C", "share_of_atoms": 0.371}, {"formula": "Cd(NH3)2Cl2", "space_group": "C2/m", "share_of_atoms": 0.355, "formation_energy_eV_per_atom": -0.738, "structure_is_from": "the Materials Project"}, {"formula": "H2O", "space_group": "R-3", "share_of_atoms": 0.194, "formation_energy_eV_per_atom": -1.067, "structure_is_from": "the Materials Project"}, {"formula": "CH4", "space_group": "I-43m", "share_of_atoms": 0.081, "formation_energy_eV_per_atom": -0.258, "structure_is_from": "the Materials Project"}], "energy_above_that_mixture_meV_per_atom": 215}, "measured": ["Measured at 297 K: a = 3.924 Å, b = 8.029 Å, c = 10.078 Å, α = 84.63°, β = 81.46° and γ = 84.00° (Wang et al., Acta Crystallographica E, 2011; COD 2231107). The relaxed volume is 4.7% smaller. In the measured cell, the relaxed fractional coordinates put every atom but H within 0.08 Å of its measured place, and every H within 0.23 Å. A measured place of H is often rough, above all where it was found with X-rays, which hardly see H and put it too near the atom that it is bonded to.", "Measured: volume 10.04 Å³/atom (297 K, diffraction)."], "structure": {"cell": {"a": 3.853, "b": 7.893, "c": 9.94, "alpha": 84.09, "beta": 82.65, "gamma": 83.68}, "sites": [["N", "2i", 0.0152, 0.2154, 0.8044], ["H", "2i", 0.0288, 0.6018, 0.0533], ["H", "2i", 0.0793, 0.9075, 0.6972], ["H", "2i", 0.1955, 0.5969, 0.766], ["H", "2i", 0.184, 0.41, 0.3173], ["H", "2i", 0.4068, 0.6062, 0.1332], ["H", "2i", 0.3437, 0.7023, 0.5309], ["Cd", "1a", 0, 0, 0], ["C", "2i", 0.0201, 0.5129, 0.7345], ["C", "2i", 0.1206, 0.6152, 0.1507], ["C", "2i", 0.1922, 0.2409, 0.6866], ["C", "2i", 0.2687, 0.9464, 0.6127], ["C", "2i", 0.3564, 0.1147, 0.5943], ["C", "2i", 0.4128, 0.8327, 0.519], ["O", "2i", 0.2223, 0.4048, 0.6365], ["Cl", "2i", 0.4186, 0.178, 0.1001]], "relaxed_in": "r²SCAN+rVV10", "before_relaxation": {"source": "a measured one from the Crystallography Open Database", "space_group": "P-1", "cell": {"a": 3.924, "b": 8.029, "c": 10.078, "alpha": 84.63, "beta": 81.46, "gamma": 84}, "sites": [["N", "2i", 0.0295, 0.2131, 0.8067], ["H", "2i", 0.015, 0.6001, 0.0663], ["H", "2i", 0.1143, 0.9121, 0.6859], ["H", "2i", 0.1658, 0.5813, 0.7632], ["H", "2i", 0.1751, 0.4302, 0.3001], ["H", "2i", 0.3569, 0.6106, 0.129], ["H", "2i", 0.3637, 0.7236, 0.5327], ["Cd", "1a", 0, 0, 0], ["C", "2i", 0.0189, 0.5049, 0.7353], ["C", "2i", 0.1062, 0.6199, 0.1473], ["C", "2i", 0.1911, 0.2377, 0.6888], ["C", "2i", 0.2698, 0.947, 0.6122], ["C", "2i", 0.3553, 0.1132, 0.5953], ["C", "2i", 0.4161, 0.8348, 0.5195], ["O", "2i", 0.2116, 0.3987, 0.6364], ["Cl", "2i", 0.4164, 0.1705, 0.1001]]}}, "notes_on_the_results": {"notes": ["DFT reaches this structure both by itself and after a learned potential has taken the relaxation's first steps. No distortion of lower symmetry was looked for, except any that an order of spins or orbitals brings, so the crystal may be unstable against one.", "Through its 2 N and 4 Cl, Cd shares edges with 2 Cd. That count leaves out C and O.", "The strongest bonds, judged by their lengths, form layers, and the shortest contact between those is H–H at 2.06 Å. Between atoms other than H it is C–Cl at 3.27 Å.", "No moments survive from a start with parallel spins.", "The band gap is indirect, from the zone-boundary point k = (0.5, 0, 0) to the zone-boundary point k = (0, 0, 0.5). The least direct gap lies at a point near k = (0.03, 0.11, 0.4). Here k is in the reciprocal axes of the conventional cell."]}, "run_times": {"relaxation_and_ground_state": ["The learned potential PET-MAD, first guess at the structure, which DFT may not use (31 atoms): 16 s on 4 vCPUs (Intel Xeon).", "r²SCAN+rVV10 single point, 2 runs (31 atoms, 36 k-points, spin-polarised): 10 to 11 s each on 16 vCPUs (AMD EPYC).", "r²SCAN+rVV10 relaxation, 4 runs (31 atoms): from 10 s (20 k-points, 5 steps) to 22 s (36 k-points, 13 steps) on 16 vCPUs (AMD EPYC), summing to 63 s.", "r²SCAN+rVV10 single point with band energies, 3 runs (31 atoms, 36 k-points): from 6 s (bands at 15 k-points) to 14 s (bands at 129 k-points) on 16 vCPUs (AMD EPYC), summing to 30 s.", "Together these used 31 vCPU-minutes."]}}